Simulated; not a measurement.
{"formula": "NiCuSb2", "space_group": "P-3m1", "property": "Mössbauer parameters", "of": {"nucleus": "121Sb"}, "method": {"name": "r²SCAN", "program": "dft", "known_error": "In our tests its isomer shifts missed 16 measured ones by 0.5 mm/s on average, and its quadrupole couplings missed 83 measured ones of various elements, three of them Sb's, by 10% in the median."}, "notes": ["The parameters are for atoms at rest. Velocities are for the γ ray of 37.13 keV. The coupling is eQVzz, for the ground level's tabulated quadrupole moment Q of −543 mb (Stone, IAEA, INDC(NDS)-0833, 2021).", "The isomer shift is against InSb, from the density at the nucleus by a straight line that is fitted to the measured shifts of 16 sites. In our tests that line put InSb itself at +0.47 mm/s, and not at zero. How well it ranks similar crystals hasn't been tested.", "Spin–orbit coupling is left out, which can move the gradients at and beside Sb. In our tests it moved some heavy elements' by next to nothing, and Bi's in Bi₂Se₃ by over half."], "structure": {"cell": {"a": 4.064, "c": 5.109}, "sites": [["Ni", "1a", 0, 0, 0], ["Cu", "1b", 0, 0, 0.5], ["Sb", "2d", "1/3", "2/3", 0.2255]], "relaxed_in": "r²SCAN", "starting_structure": "a measured one from the Crystallography Open Database"}, "values": {"sites": {"Sb": {"isomer_shift_mm_per_s": -0.6, "quadrupole_coupling_mm_per_s": -3.05, "Vzz_1e21_V_per_m2": 6.95, "asymmetry": 0, "Vzz_axis": "along c"}}}, "ground_state": {"method": "r²SCAN", "program": "dft", "energy_above_hull_meV_per_atom": 14, "magnetic_order": "none"}, "notes_on_the_results": {"notes": ["By Löwdin's projections, Sb's valence shell holds 1.77 s and 3.52 p electrons, of which the p orbital along the axis of Vzz holds 1.12 electrons, and the two across it 1.20 each on average. These counts move charge from anions to cations, so they compare only between sites with like neighbours, and to about 0.03 electron. In our tests an imbalance of under 0.2 electron followed the gradient poorly. In a few test crystals an s electron was worth about −19 mm/s of shift, and a p electron +1."]}, "run_times": {"this_property": ["r²SCAN single point with electric field gradients, 2 runs (4 atoms): 11 s (6,174 k-points) and 22 s (16,896 k-points) on 16 vCPUs (AMD EPYC).", "r²SCAN single point (4 atoms, 3,328 k-points): 30 s on 4 vCPUs (AMD EPYC).", "Together these used 11 vCPU-minutes."]}}